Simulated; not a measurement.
{"formula": "In5S8", "space_group": "F-43m", "property": "band gap", "method": {"name": "HSE06, without phonons or spin–orbit coupling", "program": "dft", "known_error": "In our tests HSE06 and r²SCAN disagreed on which magnets are half-metals, as on Co₂MnSi and Co₂FeSi, and we have no test of one spin's gap against measurement."}, "notes": ["HSE06 exaggerates a metal's splitting of the spins, and can make a half-metal of one that really has no such gap, or no moments.", "The calculation keeps the crystal's symmetry, so it could miss a gap that needs orbitals or charges to order, or atoms to pair."], "caution": "The crystal's structure or ground state is in some doubt; see the notes after the results.", "values": {"band_gap_eV": 0.0, "gap_of_one_spin_eV": 1.8, "sizes_of_the_largest_moments_within_atomic_spheres_μB": {"S": 0.19}}, "structure": {"cell": {"a": 10.748}, "sites": [["In", "4a", 0, 0, 0], ["In", "16e", 0.3821, 0.3821, 0.3821], ["S", "16e", 0.1341, 0.1341, 0.1341], ["S", "16e", 0.6221, 0.6221, 0.6221]], "relaxed_in": "r²SCAN", "starting_structure": "a calculated one from the Alexandria database"}, "ground_state": {"method": "r²SCAN", "program": "dft", "energy_above_hull_meV_per_atom": 94, "band_gap_eV": 0.0, "magnetic_order": "ferromagnetic"}, "notes_on_the_results": {"notes": ["It is a half-metal in HSE06: the majority spin has a gap of 1.80 eV, with the Fermi level about 0.4 eV above the gap's lower edge.", "In r²SCAN it is a half-metal too.", "The remaining notes are on the crystal's structure and ground state.", "DFT often gives a metal weak moments that the real one lacks, so this one's may not be real."]}, "run_times": {"this_property": ["HSE06 single point with band energies (13 atoms, 4×4×4 k-mesh, bands at 6 k-points, spin-polarised): 3.5 min on 16 vCPUs (AMD EPYC)."]}}